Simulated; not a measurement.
{"formula": "Cu2NiTe4", "space_group": "Imma", "property": "band gap", "method": {"name": "HSE06, without phonons or spin–orbit coupling", "program": "dft", "known_error": "In our tests HSE06 left no gap in two magnets that are measured to have one of about 1 eV or more."}, "notes": ["The calculation keeps the crystal's symmetry, so it could miss a gap that needs orbitals or charges to order, or atoms to pair."], "caution": "Some of these results are doubtful; see the notes after them.", "values": {"band_gap_eV": 0.0, "sizes_of_the_largest_moments_within_atomic_spheres_μB": {"Ni": 0.94}}, "structure": {"cell": {"a": 7.623, "b": 7.729, "c": 11.055}, "sites": [["Cu", "4c", 0.25, 0.25, 0.25], ["Cu", "4e", 0, 0.25, 0.6305], ["Ni", "4a", 0, 0, 0], ["Te", "8h", 0, 0.013, 0.234], ["Te", "8i", 0.2294, 0.25, 0.0053]], "relaxed_in": "r²SCAN", "starting_structure": "a calculated one from the Alexandria database"}, "ground_state": {"method": "r²SCAN", "program": "dft", "energy_above_hull_meV_per_atom": 65, "band_gap_eV": 0.0, "band_gap_with_spin_orbit_eV": 0.0, "magnetic_order": "ferromagnetic", "kind_of_order_is_decided_in_this_method": false}, "notes_on_the_results": {"notes": ["Neither spin has a gap at the Fermi level in HSE06.", "HSE06's run for the gap ends with other moments than the ground state's: the net moment per formula unit goes from 0.26 to 0.85 μB.", "The remaining notes are on the crystal's structure and ground state.", "The magnetic order is undecided, since the lowest states are too close to rank with confidence. DFT often gives a metal weak moments that the real one lacks, so this one's may not be real."]}, "run_times": {"this_property": ["HSE06 single point with band energies (14 atoms, 48 k-points, bands at 9 k-points, spin-polarised): 4.1 min on 16 vCPUs (Intel Xeon).", "HSE06 single point with band energies (14 atoms, 48 k-points, bands at 9 k-points, spin-polarised): 1.8 min on 32 vCPUs (Intel Xeon).", "PBEsol+U single point, 6 runs (14 atoms, 2×2×2 k-mesh, spin-polarised): 11 to 16 s each on 4 vCPUs (Intel Xeon), summing to 83 s.", "PBEsol+U search for the lowest filling of the orbitals (14 atoms, 2×2×2 k-mesh, spin-polarised, light settings): 17 s on 4 vCPUs (Intel Xeon).", "Together these used 2.2 vCPU-hours."]}}